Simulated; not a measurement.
{"formula": "La2YMgC", "space_group": "P4/mmm", "property": "optical response and colour of a metal", "method": {"name": "r²SCAN", "program": "dft", "known_error": "In our tests on 21 metals, its reflectance near 633 nm missed the measured one by 4 percentage points in the median, but by 19 to 28 in copper, TiN and AuAl₂, and in an earlier test by 38 in VN."}, "notes": ["The spectrum is that of independent particles, without local fields or spin–orbit coupling. The free electrons' damping isn't calculated, but taken as 0.1 eV. The transitions between bands are smeared by 0.1 eV, and their lifetimes, which would smooth peaks and dips, are left out.", "A reflectance is a flat surface's at normal incidence, and the colour is that of its mirror reflection in daylight. They and ε are means over polarisations. The film is free-standing and has that mean ε, and the sunlight is AM1.5G. The sphere is far smaller than the wavelength, and a value for a range is a mean over photon energy.", "r²SCAN misplaces the f levels of La, so the transitions from or to them are unreliable.", "The lowest plasmon is taken as the first energy at which ε₁ rises through zero with an ε₂ under 2, or under 5 if that zero is sharp. The strongest peak of energy loss can lie far higher. Over 8 eV ε₁ often grazes zero, so the plasmon can be many eV wide, and another zero could have counted. Its energy hasn't been tested against measurement."], "structure": {"cell": {"a": 5.365, "c": 4.916}, "sites": [["La", "2e", 0, 0.5, 0.5], ["Y", "1a", 0, 0, 0], ["Mg", "1c", 0.5, 0.5, 0], ["C", "1b", 0, 0, 0.5]], "relaxed_in": "r²SCAN", "starting_structure": "a calculated one from the Alexandria database"}, "values": {"unscreened_plasma_energy_of_free_electrons_eV": 2.85, "least_unscreened_plasma_energy_over_polarisations_eV": 2.67, "polarisation_of_plasmon_and_onset": "none, as they are those of the mean ε", "lowest_plasmon_eV": 11.41, "interband_onset_eV": null, "reflectance_percent": {"450 nm": 52, "550 nm": 50, "633 nm": 51, "650 nm": 50}, "permittivity_at_633_nm": {"ε1": 0.53, "ε2": 17}, "interband_ε2": {"0.5 eV": 44, "0.75 eV": 34, "1 eV": 22, "1.25 eV": 14, "1.5 eV": 12, "2 eV": 17, "3 eV": 6.5, "5 eV": 4.8}, "colour_CIELAB": {"L*": 76, "a*": 1, "b*": -1, "C*": 1}, "sunlight_absorbed_by_an_opaque_piece_percent": 48, "daylight_through_a_10_nm_film_percent": 30, "width_of_hyperbolic_range_eV": 0.0, "absorption_of_a_small_sphere_in_water_um2_per_um3": {"400 to 700 nm": 25, "700 to 1350 nm": 8.4}, "mean_interband_ε2_from_800_to_2500_nm": 24}, "ground_state": {"method": "r²SCAN", "program": "dft", "energy_above_hull_meV_per_atom": 70, "magnetic_order": "none"}, "notes_on_the_results": {"notes": ["The free electrons' plasma energy is 2.85 eV (2.9 across c and 2.7 along c). The mean ε₁ first rises through zero at 1.38 eV, but with an ε₂ of 13 that is too damped to count as a plasmon. The lowest zero that is sharp, or has little loss, is the plasmon at 11.41 eV. By axis, the lowest plasmons are: none under 8 eV (a zero at 1.37 eV is too damped) across c and 7.50 eV (a zero at 1.40 eV is too damped) along c.", "Up to 8 eV, the mean ε₂ of the transitions between bands has local peaks of 18 at 1.9 eV and 3.6 at 7.2 eV. It is already over 1 at 0.3 eV, the lowest energy that is looked at, so no onset is given. A clear window, in which it stays under 1 just above the plasmon, is looked for only where the plasmon lies under 5 eV.", "At 633 nm, depending on the polarisation, it reflects 52% across c and 47% along c, a contrast of 5 points.", "The absorption of a small sphere of it in water has no strong, clear peak between 0.5 and 5 eV, but rises to 80 μm² per μm³ by 5 eV. The sphere's plasmon needs ε₁ near −3.5 and a small ε₂.", "From 3.45 eV to 4.03 eV, ε₁ is negative for one polarisation and positive for another, and that is the widest of several such stretches. But to count as hyperbolic it has to be larger in size than ε₂ in both, and no such range is 0.05 eV wide. Within that stretch it comes nearest at 3.80 eV, where ε is 1.9 + 6.9i across c and −1.9 + 7.0i along c."]}, "run_times": {"this_property": ["r²SCAN single point with independent-particle optics (5 atoms, 384 k-points, 96-point k-mesh for the optics, 94 bands, k·p interpolation between the k-points): 36 s on 4 vCPUs (AMD EPYC)."]}}